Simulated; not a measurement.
{"formula": "Sn2AsSe4", "space_group": "Cc", "property": "relaxed structure and formation energy", "method": {"name": "r²SCAN+rVV10", "program": "dft"}, "notes": ["The values with spin–orbit coupling rest on a further run, with no atom moved. All the others leave it out.", "The hull is built from a list of measured and predicted phases of these elements, in the same method. Most of those were relaxed by a learned potential and then loosely by DFT, which in a few left the potential's cell as it was.", "The states at the Fermi level are averaged over about 0.1 eV.", "A label such as Sn1 counts that element's sites, in the structure's order.", "The formation energy is relative to grey Sn, grey As and trigonal Se.", "Our list of phases has no other structure of this formula, so none was compared."], "structure": {"cell": {"a": 8.216, "b": 13.845, "c": 7.76, "beta": 120.36}, "sites": [["Sn", "4a", 0, 0.1104, 0], ["Sn", "4a", 0.0166, 0.3619, 0.485], ["As", "4a", 0.4732, 0.1184, 0.4592], ["Se", "4a", 0.1632, 0.4818, 0.8418], ["Se", "4a", 0.2114, 0.0047, 0.3455], ["Se", "4a", 0.3414, 0.2293, 0.1655], ["Se", "4a", 0.3384, 0.2532, 0.6487]], "relaxed_in": "r²SCAN+rVV10", "before_relaxation": {"source": "a calculated one from the Alexandria database", "space_group": "Cc", "cell": {"a": 8.355, "b": 13.777, "c": 7.909, "beta": 119.7}, "sites": [["Sn", "4a", 0, 0.1069, 0], ["Sn", "4a", 0.0191, 0.3644, 0.5002], ["As", "4a", 0.4651, 0.1245, 0.4762], ["Se", "4a", 0.1612, 0.4896, 0.8396], ["Se", "4a", 0.2139, 0.0024, 0.3521], ["Se", "4a", 0.3436, 0.2352, 0.1801], ["Se", "4a", 0.3449, 0.2465, 0.6518]]}}, "values": {"formation_energy_eV_per_atom": -0.251, "energy_above_hull_meV_per_atom": 129, "cohesive_energy_eV_per_atom": 3.22, "band_gap_eV": 0.0, "states_at_fermi_level_per_eV_per_atom": 0.12, "unenhanced_sommerfeld_coefficient_mJ_per_K2_per_mol_of_atoms": 0.29, "density_g_per_cm3": 5.48, "volume_Å3_per_atom": 27.2, "magnetic_order": "none", "formation_energy_with_spin_orbit_eV_per_atom": -0.245, "band_gap_with_spin_orbit_eV": 0.0, "states_at_fermi_level_with_spin_orbit_per_eV_per_atom": 0.12, "dimensions_of_bonding": 3, "is_polar": true, "nearest_neighbours_Å": {"As–Se": 2.44, "Sn–Se": 2.73}, "neighbours": {"Sn1": "6 Se at 2.76 to 3.15 Å [SnSe₆ octahedron, uneven bonds, angles 78 to 100°]", "Sn2": "6 Se at 2.73 to 2.95 Å [SnSe₆ octahedron, angles 79 to 101°]", "As": "4 Se (3 at 2.44 to 2.57 and 1 at 2.92 Å)", "Se1, Se2 and Se3": "1 As at 2.44 to 2.57 Å and 3 Sn at 2.76 to 3.15 Å", "Se4": "3 Sn (1 at 2.73, 1 at 2.76 and 1 at 2.87 Å) and 1 As at 2.92 Å"}, "shortest_distances_of_other_pairs_Å": {"Sn–Sn": 3.93}, "lowest_mixture_of_other_formulas": [{"formula": "SnSe2", "space_group": "P-3m1", "share_of_atoms": 0.857, "formation_energy_eV_per_atom": -0.443, "structure_is_from": "the Materials Project"}, {"formula": "As", "share_of_atoms": 0.143}], "energy_above_that_mixture_meV_per_atom": 129}, "notes_on_the_results": {"notes": ["DFT reaches this structure both by itself and after a learned potential has taken the relaxation's first steps. No distortion of lower symmetry was looked for, except any that an order of spins or orbitals brings, so the crystal may be unstable against one.", "Through its 6 Se, each Sn shares edges with 2 Sn and 2 As, and corners with 8 Sn (Sn–Se–Sn 117 to 136°) and 2 As. Through its 4 Se, As shares edges with 4 Sn, and corners with 4 Sn.", "No moments survive from a start with parallel spins.", "It has no gap, as the valence and conduction bands overlap, by at least 0.47 eV.", "With spin–orbit coupling it has no gap, as the valence and conduction bands overlap by at least 0.47 eV. Without it there is none, as they overlap by at least 0.47 eV. The two overlaps come from different k-points, so a change in them needn't all be the coupling's."], "on_the_method": {"known_error": "On compounds with a large volume per atom in our tests, it missed measured formation enthalpies by 0.06 eV per atom and volumes by 1.7% on average. Its competing phases and elements may have used any of our builds. Put on one zero, their energies agreed within 0.13 meV per atom in nine of ten, but about one magnetic run in fifty ended in another state."}}, "run_times": {"relaxation_and_ground_state": ["The learned potential PET-MAD, first guess at the structure, which DFT may not use (14 atoms): 16 s on 4 vCPUs (AMD EPYC).", "r²SCAN+rVV10 single point, 2 runs (14 atoms, 3×3×3 k-mesh, spin-polarised): 25 to 30 s each on 4 vCPUs (AMD EPYC).", "r²SCAN+rVV10 single point, 3 runs (14 atoms): from 14 s (96 k-points, light settings) to 26 s (252 k-points) on 16 vCPUs (AMD EPYC), summing to 58 s.", "r²SCAN+rVV10 relaxation, 3 runs (14 atoms): from 19 s (45 k-points, 7 steps) to 49 s (108 k-points, 11 steps) on 16 vCPUs (AMD EPYC), summing to 1.7 min.", "r²SCAN+rVV10 single point with band energies, 3 runs (14 atoms, 5×5×5 k-mesh): from 15 s (bands at 10 k-points) to 46 s (bands at 186 k-points) on 16 vCPUs (AMD EPYC), summing to 77 s.", "r²SCAN+rVV10 single point with density of states (14 atoms, 45 k-points, 360-point k-mesh for the density of states): 19 s on 16 vCPUs (AMD EPYC).", "r²SCAN+rVV10+SOC single point with density of states (14 atoms, 45 k-points, 360-point k-mesh for the density of states): 71 s on 16 vCPUs (AMD EPYC).", "r²SCAN+rVV10+SOC single point with band energies (14 atoms, 45 k-points, bands at 12 k-points): 28 s on 16 vCPUs (AMD EPYC).", "Together these used 99 vCPU-minutes."]}}